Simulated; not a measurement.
{"formula": "Ca2PoI2", "space_group": "P-3m1", "property": "refractive index and optical absorption", "method": {"name": "r²SCAN+rVV10 by independent particles, moved to HSE06's gap, without excitons, local fields, phonons or spin–orbit coupling", "program": "dft", "known_error": "In our tests on 54 crystals with direct gaps over 1.2 eV, it missed the refractive index measured below the gap by 3% on average, while Abbe numbers were about a quarter too high, and absorption near the edge was often only half the measured."}, "notes": ["Local fields would lower the index and the absorption most for light polarised perpendicular to its layers. In our tests on four layered semiconductors, that index less the one within the layers was 0.2 to 0.6 too high, so a large birefringence may be half the real one, and a small one many times too small or of the wrong sign. If p, d or f levels of Po and I form a band edge, spin–orbit coupling mixes them, which can shrink the spread between polarisations.", "The onsets share the error of HSE06's gap. We have no test against measurement on compounds of Po or At, and in our tests on 56 of Tl, Pb or Bi, HSE06 without spin–orbit coupling missed the measured gap by 0.5 eV on average, and was usually too wide.", "The remaining notes are on the crystal's structure and ground state.", "Nearly all the compounds of Po from which the hull is built are copies of like elements' compounds, so a missing competing phase is likelier than usual.", "Without spin–orbit coupling, the gap in r²SCAN+rVV10 of a compound of Pb, Bi or Po can be far wider than the real one, as it is in PbTe and Bi₂Te₃.", "With spin–orbit coupling a gap in r²SCAN+rVV10 is usually too narrow, so it needn't be nearer the real one than the gap without."], "caution": "Some of these results are doubtful; see the notes after them.", "structure": {"cell": {"a": 4.535, "c": 10.709}, "sites": [["Ca", "2d", "1/3", "2/3", 0.1782], ["Po", "1a", 0, 0, 0], ["I", "2d", "1/3", "2/3", 0.6604]], "relaxed_in": "r²SCAN+rVV10", "starting_structure": "a guess, made by putting other elements into another crystal's structure, with its cell estimated from like compounds, by learned potentials and a fit to DFT's volumes"}, "values": {"refractive_index_at_long_wavelengths": 2.19, "electronic_permittivity": 4.79, "refractive_index_at_589_nm": 2.31, "refractive_index_at_589_nm_by_polarisation": {"across c": 2.33, "along c": 2.27}, "birefringence_at_long_wavelengths": 0.036, "birefringence_at_589_nm": 0.058, "abbe_number": 12, "onset_of_direct_absorption_at_1_per_μm_eV": 3.63, "onset_above_band_gap_eV": 0.6, "onset_of_direct_absorption_at_10_per_μm_eV": 3.72, "direct_absorption_at_589_nm_per_μm": 0, "efficiency_of_an_ideal_solar_cell_0.5_μm_thick_by_direct_absorption_percent": 0.6}, "ground_state": {"method": "r²SCAN+rVV10", "program": "dft", "energy_above_hull_meV_per_atom": 5, "magnetic_order": "none"}, "notes_on_the_results": {"notes": ["Every transition is moved up by 0.29 eV, which makes the least direct gap 3.63 eV, as in HSE06. The band gap in HSE06 is 3.03 eV, and without phonons nothing is absorbed between the two.", "The transition across r²SCAN+rVV10's least direct gap, at M, is allowed: its Kane energy 2|p|²/m is 2.04 eV, as a mean over polarisations (3.1 across c and 0.00 along c).", "Some polarisation reaches 1 per μm at 3.63 eV, and at 3.96 eV all of them do, a spread of 0.32 eV. By axis, it is first reached at 3.63 eV across c and 3.96 eV along c.", "Up to 11 eV, the mean ε₂, smoothed by 0.1 eV, has peaks of 5.3 at 4.0 eV and 8.6 at 6.1 eV.", "Sunlight (AM1.5G) offers 1.7 mA/cm² above the band gap of 3.03 eV, of which a film 500 nm thick on a mirror, with no reflection at its front, absorbs 0.3 by direct transitions. With only the radiative loss of a perfect absorber with that gap, a film's efficiency would be 0.6%. With so indirect a gap a real film also absorbs with a phonon's help, as silicon does, and could be far more efficient.", "Spin–orbit coupling, which is left out, narrows the least direct gap by 0.72 eV, and may move the onsets by as much. A solar cell's efficiency could be far from this one.", "The remaining notes are on the crystal's structure and ground state.", "The crystal's relaxation began in space group C2/m with 5 atoms in the primitive cell, and ended within 0.03 Å of the higher symmetry of space group P-3m1."]}, "run_times": {"this_property": ["HSE06 single point with band energies (5 atoms, 50 k-points, bands at 4 k-points): 26 s on 16 vCPUs (Intel Xeon).", "r²SCAN+rVV10 single point with independent-particle optics, 2 runs (5 atoms, 108 k-points): 46 s (1 k-point for the optics, 24 empty bands) and 5.6 min (43 empty bands, k·p interpolation between the k-points) on 4 vCPUs (Intel Xeon).", "Together these used 32 vCPU-minutes."]}}